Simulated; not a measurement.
{"formula": "CaAg2CrF8", "space_group": "P2/m", "property": "electric field gradients and quadrupole couplings", "method": {"name": "r²SCAN+U (U = 1 eV on Cr)", "program": "dft", "known_error": "In our tests on 74 crystals, none a known magnet or with a U, 83 quadrupole couplings lay typically 10% from the measured ones, but small ones can be far off, and in four salts with nearly degenerate d orbitals Fe's Mössbauer splittings were mostly 1.6 to 3 times too large."}, "notes": ["The gradients are for atoms at rest. Vzz is the tensor's principal value of largest size. A coupling is the size of eQVzz/h, for the isotope's tabulated quadrupole moment Q (Stone, IAEA, INDC(NDS)-0833, 2021). A site's number counts its element's sites in the structure's order.", "The gradients are those of the magnetic state, whose order, uneven filling of the orbitals or slight distortion can give a site a gradient or an asymmetry that the structure's symmetry forbids. Where it makes a site's atoms differ, the largest is given. An NQR line leaves out the hyperfine field of that order, which would split it.", "The remaining notes are on the crystal's structure and ground state.", "r²SCAN+U can choose the wrong magnetic order, or give one to a crystal that really has none."], "caution": "Some of these results are doubtful; see the notes after them.", "structure": {"cell": {"a": 4.779, "b": 6.753, "c": 5.305, "beta": 94.91}, "sites": [["Ag", "2i", 0, 0.2631, 0], ["Ca", "1g", 0.5, 0, 0.5], ["Cr", "1h", 0.5, 0.5, 0.5], ["F", "2m", 0.1119, 0, 0.237], ["F", "2n", 0.1605, 0.5, 0.2813], ["F", "4o", 0.3743, 0.2868, 0.7013]], "relaxed_in": "r²SCAN+U (U = 1 eV on Cr)", "starting_structure": "a calculated one from the Alexandria database"}, "values": {"sites": {"Ag": {"Vzz_1e21_V_per_m2": -9.1, "asymmetry": 0.4}, "Ca": {"Vzz_1e21_V_per_m2": 4.69, "asymmetry": 0.09, "Vzz_axis": "at 88° to its shortest bond (to F)", "isotope": "43Ca", "quadrupole_coupling_size_MHz": 4.62, "highest_NQR_line_MHz": 0.99}, "Cr": {"Vzz_1e21_V_per_m2": -0.77, "asymmetry": 0.94, "isotope": "53Cr", "quadrupole_coupling_size_MHz": 2.77, "highest_NQR_line_MHz": 1.58}, "F1": {"Vzz_1e21_V_per_m2": 9.1, "asymmetry": 0.33}, "F2": {"Vzz_1e21_V_per_m2": 8.82, "asymmetry": 0.89}, "F3": {"Vzz_1e21_V_per_m2": 8.01, "asymmetry": 0.4}}}, "ground_state": {"method": "r²SCAN+U", "program": "dft", "energy_above_hull_meV_per_atom": 48, "magnetic_order": "ferrimagnetic", "kind_of_order_is_decided_in_this_method": false}, "notes_on_the_results": {"notes": ["Where the asymmetry is near 1, Vzz's sign and axis say little.", "The remaining notes are on the crystal's structure and ground state.", "The magnetic order is undecided, since the lowest states are too close to rank with confidence.", "The gap depends on the order: in r²SCAN+U and on the same k-points, another state, with opposed spins and no net moment, has a gap that is 0.10 eV wider.", "The electrons with a U may settle in several states, and this is the lowest that a search found in this cell.", "The crystal has moments on Ag, which has no U, and in our tests on such compounds so narrow a gap in r²SCAN+U was typically a seventh of HSE06's."]}, "run_times": {"this_property": ["r²SCAN+U single point with electric field gradients (12 atoms, 240 k-points, spin-polarised): 25 s on 16 vCPUs (AMD EPYC)."]}}